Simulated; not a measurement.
{"formula": "Ba2Cu2CmNbO8", "space_group": "P4/mmm", "property": "refractive index and optical absorption", "method": {"name": "r²SCAN by independent particles, moved to HSE06's gap, without excitons, local fields, phonons or spin–orbit coupling", "program": "dft", "known_error": "In our test on PbTe, whose gap spin–orbit coupling nearly closes, this method falsely made it a solar cell of 28% efficiency."}, "notes": ["The onsets share the error of HSE06's gap. We have no test on such magnets, and in our tests on four magnetic dioxides of actinides HSE06 missed the measured gap by 0.3 eV on average.", "The remaining notes are on the crystal's structure and ground state.", "Nearly all the compounds of Cm from which the hull is built are copies of like elements' compounds, so a missing competing phase is likelier than usual.", "The ground state's band edges weren't searched for again with spin–orbit coupling, so its gap with that may be too wide. The ground state's two gaps alone don't show whether spin–orbit coupling has inverted the bands.", "With spin–orbit coupling a gap in r²SCAN is usually too narrow, unless the bands are inverted, so it needn't be nearer the real one than the gap without.", "r²SCAN can choose the wrong magnetic order, or give one to a crystal that really has none."], "caution": "Some of these results are doubtful; see the notes after them.", "values": {"refractive_index_at_long_wavelengths": 2.4, "electronic_permittivity": 5.77, "refractive_index_at_589_nm": 2.78, "refractive_index_at_589_nm_by_polarisation": {"across c": 2.99, "along c": 2.3}, "birefringence_at_long_wavelengths": 0.339, "birefringence_at_589_nm": 0.693, "abbe_number": null, "onset_of_direct_absorption_at_1_per_μm_eV": 2.02, "onset_above_band_gap_eV": 0.05, "onset_of_direct_absorption_at_10_per_μm_eV": 2.46, "direct_absorption_at_589_nm_per_μm": 0.93, "efficiency_of_an_ideal_solar_cell_0.5_μm_thick_by_direct_absorption_percent": 19.9}, "structure": {"cell": {"a": 3.955, "c": 11.98}, "sites": [["Ba", "2g", 0, 0, 0.3044], ["Cu", "2h", 0.5, 0.5, 0.1383], ["Cm", "1a", 0, 0, 0], ["Nb", "1d", 0.5, 0.5, 0.5], ["O", "2e", 0, 0.5, 0.5], ["O", "2h", 0.5, 0.5, 0.3361], ["O", "4i", 0, 0.5, 0.1251]], "relaxed_in": "r²SCAN", "starting_structure": "a guess, made by putting other elements into another crystal's structure, with its cell estimated from like compounds, by learned potentials and a fit to DFT's volumes"}, "ground_state": {"method": "r²SCAN", "program": "dft", "energy_above_hull_meV_per_atom": 0, "magnetic_order": "antiferromagnetic"}, "notes_on_the_results": {"notes": ["Spin–orbit coupling takes much of r²SCAN's gap, so this spectrum, which lacks it, may be far from the real one.", "Every transition is moved up by 1.43 eV, which makes the least direct gap 1.98 eV, as in HSE06. That is also its band gap.", "The transition across r²SCAN's least direct gap is weak: its Kane energy 2|p|²/m is 0.03 eV, as a mean over polarisations (0.04 across c and 0.00 along c). That is summed over the 2 transitions within about 0.03 eV of the lowest. No transition at that point up to 3.0 eV higher has a mean Kane energy of 1 eV.", "Some polarisation reaches 1 per μm at 2.00 eV, and at 2.28 eV all of them do, a spread of 0.27 eV. By axis, it is first reached at 2.00 eV across c and 2.28 eV along c. In between, the strongest absorption falls back to 1.2 per μm, at 2.14 eV.", "Up to 9 eV, the mean ε₂, smoothed by 0.1 eV, has peaks of 6.1 at 2.7 eV, 6.0 at 3.0 eV, 4.9 at 6.1 eV and 5.5 at 6.7 eV.", "Light of 589 nm lies above the direct gap, so the index there is the real part of a complex one, which we haven't tested and which can change fast with the wavelength. The mean index rises by 0.6371 from 656 to 486 nm, for an Abbe number of 2.8, which doesn't count, since the crystal absorbs at or near those wavelengths.", "Sunlight (AM1.5G) offers 15.1 mA/cm² above the band gap of 1.98 eV, of which a film 500 nm thick on a mirror, with no reflection at its front, absorbs 12.9. With only the radiative loss of a perfect absorber with that gap, a film's efficiency would be 19.9%. That is as uncertain as the absorption near the edge.", "The shift exceeds the gap that it corrects, so the strength of the absorption near the edge is uncertain. Where that absorption is strong, the index is uncertain too, even at long wavelengths. In a magnet one shift for all transitions is crude, and those within an ion's own shell, which colour many such crystals, are missing. With Cm, spin–orbit coupling could lower the edge by anything from almost nothing to about 1.2 eV, and no value from this spectrum is corrected for that. If p, d or f levels of Cm form a band edge, spin–orbit coupling mixes them, which can brighten a weak or forbidden transition, though not one that parity forbids, and can shrink the spread between polarisations. r²SCAN misplaces the f levels of Cm, so the transitions from or to them are unreliable.", "The remaining notes are on the crystal's structure and ground state.", "Without a U, the gap in r²SCAN of a compound with moments on an open d shell can be several times too narrow."]}, "run_times": {"this_property": ["HSE06 single point with band energies (28 atoms, 18 k-points, bands at 5 k-points, spin-polarised): 12 min on 16 vCPUs (Intel Xeon).", "r²SCAN single point with independent-particle optics, 2 runs (28 atoms, 100 k-points, spin-polarised): 90 s (1 k-point for the optics, 90 empty bands) and 21 min (136 empty bands, k·p interpolation between the k-points) on 16 vCPUs.", "Together these used 9.1 vCPU-hours."]}}